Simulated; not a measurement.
{"formula": "FeCrO3", "space_group": "R-3", "property": "infrared spectrum", "method": {"name": "r²SCAN+U (U = 2.5 eV on Fe and 1 eV on Cr), from the harmonic vibrations at Γ and the Born charges, with those charges from Berry phases, and with the electronic permittivity in HSE06", "program": "dft", "known_error": "In our tests of r²SCAN on 200 measured infrared and Raman lines of 41 crystals, half of the frequencies were within 1.6% and nine in ten within 7%, soft ones worst, but no intensity was compared with a measurement; none of those tests was on a magnet."}, "notes": ["By symmetry, the optical modes are 5Ag + 5Eg, seen in Raman spectra alone; and 4Au + 4Eu, seen in infrared spectra alone.", "The lines are at their harmonic, transverse frequencies. Stability away from Γ wasn't calculated. Intensities are areas, averaged over directions and for a mole of the formula as it's written. A relative one has the largest as 100, and is null where symmetry forbids the line. Brackets give the direction of the field that is absorbed. Only the main shares of the kinetic energy are given. A line with no motion named may still stretch bonds.", "The remaining notes are on the crystal's structure and ground state.", "In our tests on oxides, the gap in r²SCAN with a U missed measured ones by 0.5 eV on average, and was about as often too wide as too narrow.", "r²SCAN+U can choose the wrong magnetic order, or give one to a crystal that really has none."], "caution": "Some of these results are doubtful; see the notes after them.", "values": {"infrared_active_lines": 8, "strongest_line_cm-1": 473, "its_intensity_km_per_mol": 1954, "total_intensity_km_per_mol": 4552, "highest_polar_longitudinal_frequency_cm-1": 702, "lines": [{"frequency_cm-1": 192, "symmetry": "Ag", "relative_intensity": null, "raman_active": true, "kinetic_energy": "Fe 91%"}, {"frequency_cm-1": 244, "symmetry": "Eu (⊥ c)", "relative_intensity": 19, "raman_active": false, "kinetic_energy": "Fe 59%, Cr 28%"}, {"frequency_cm-1": 259, "symmetry": "Eg", "relative_intensity": null, "raman_active": true, "kinetic_energy": "Fe 78%, O 15%"}, {"frequency_cm-1": 279, "symmetry": "Ag", "relative_intensity": null, "raman_active": true, "kinetic_energy": "Cr 86%"}, {"frequency_cm-1": 299, "symmetry": "Au (∥ c)", "relative_intensity": 25, "raman_active": false, "kinetic_energy": "Fe 52%, O 45%", "motion": "stretches Fe–O"}, {"frequency_cm-1": 308, "symmetry": "Eg", "relative_intensity": null, "raman_active": true, "kinetic_energy": "O 82%"}, {"frequency_cm-1": 378, "symmetry": "Eu (⊥ c)", "relative_intensity": 26, "raman_active": false, "kinetic_energy": "O 83%, Cr 17%"}, {"frequency_cm-1": 387, "symmetry": "Eg", "relative_intensity": null, "raman_active": true, "kinetic_energy": "Cr 75%"}, {"frequency_cm-1": 417, "symmetry": "Au (∥ c)", "relative_intensity": 3, "raman_active": false, "kinetic_energy": "Cr 49%, O 39%"}, {"frequency_cm-1": 429, "symmetry": "Ag", "relative_intensity": null, "raman_active": true, "kinetic_energy": "O 99%"}, {"frequency_cm-1": 470, "symmetry": "Eg", "relative_intensity": null, "raman_active": true, "kinetic_energy": "O 92%", "motion": "stretches Cr–O"}, {"frequency_cm-1": 473, "symmetry": "Eu (⊥ c)", "relative_intensity": 100, "raman_active": false, "kinetic_energy": "O 78%, Cr 21%", "motion": "stretches Cr–O"}, {"frequency_cm-1": 506, "symmetry": "Ag", "relative_intensity": null, "raman_active": true, "kinetic_energy": "O 95%", "motion": "stretches Cr–O and Fe–O"}, {"frequency_cm-1": 511, "symmetry": "Au (∥ c)", "relative_intensity": 39, "raman_active": false, "kinetic_energy": "O 86%", "motion": "stretches Cr–O and Fe–O"}, {"frequency_cm-1": 561, "symmetry": "Eu (⊥ c)", "relative_intensity": 19, "raman_active": false, "kinetic_energy": "O 96%", "motion": "stretches Fe–O and Cr–O"}, {"frequency_cm-1": 602, "symmetry": "Eg", "relative_intensity": null, "raman_active": true, "kinetic_energy": "O 97%", "motion": "stretches Fe–O and Cr–O"}, {"frequency_cm-1": 608, "symmetry": "Au (∥ c)", "relative_intensity": 3, "raman_active": false, "kinetic_energy": "O 99%", "motion": "stretches Cr–O and Fe–O"}, {"frequency_cm-1": 670, "symmetry": "Ag", "relative_intensity": null, "raman_active": true, "kinetic_energy": "O 99%", "motion": "stretches Fe–O and Cr–O"}]}, "structure": {"cell": {"a": 5.028, "c": 13.621}, "sites": [["Fe", "6c", 0, 0, 0.1408], ["Cr", "6c", 0, 0, 0.3459], ["O", "18f", 0.0064, 0.3076, 0.252]], "relaxed_in": "r²SCAN+U (U = 2.5 eV on Fe and 1 eV on Cr)", "starting_structure": "a calculated one from the Materials Project"}, "ground_state": {"method": "r²SCAN+U", "program": "dft", "energy_above_hull_meV_per_atom": 5, "magnetic_order": "ferrimagnetic"}, "notes_on_the_results": {"notes": ["The field's k-mesh was a little too coarse. So HSE06's response is corrected by half of the change that PBEsol+U shows from that mesh to a converged one, since HSE06's electronic permittivity changed by about that share in our tests. Uncorrected, the mean electronic permittivity is 5.73. In our tests HSE06's electronic permittivity was 5% below the measured one in MnO, and 7 to 25% below PBEsol+U's in four oxides.", "The Born charges, as means over directions and each element's atoms, are 3.85 for Fe, 3.13 for Cr and −2.33 for O."]}, "run_times": {"this_property": ["r²SCAN+U finite-difference Γ-point phonons with their ground state (10 atoms, 162 k-points, spin-polarised): 2.7 min on 16 vCPUs (AMD EPYC).", "r²SCAN+U single point with Berry-phase polarisation (10 atoms, 6×6×6 k-mesh, spin-polarised): 35 s on 4 vCPUs (AMD EPYC).", "r²SCAN+U single point with Berry-phase polarisation, 10 runs (10 atoms, 6×6×6 k-mesh, spin-polarised): 36 to 50 s each on 16 vCPUs (AMD EPYC), summing to 7.2 min.", "HSE06 single point (10 atoms, 50 k-points, spin-polarised): 14 s on 16 vCPUs (AMD EPYC).", "HSE06 DFPT permittivity and Born charges with their ground state (10 atoms, 50 k-points, spin-polarised): 9.0 min on 16 vCPUs (AMD EPYC).", "PBEsol+U single point, 2 runs (10 atoms, spin-polarised): 6 s (98 k-points) and 9 s (432 k-points) on 4 vCPUs (AMD EPYC).", "PBEsol+U single point with band energies (10 atoms, 432 k-points, bands at 94 k-points, spin-polarised): 8 s on 16 vCPUs (AMD EPYC).", "PBEsol+U single point with band energies, 2 runs (10 atoms, 432 k-points, spin-polarised): 9 s (bands at 45 k-points) and 13 s (bands at 60 k-points) on 4 vCPUs (AMD EPYC).", "PBEsol+U DFPT permittivity and Born charges with their ground state (10 atoms, 50 k-points, spin-polarised): 66 s on 4 vCPUs (AMD EPYC).", "PBEsol+U DFPT permittivity and Born charges with their ground state (10 atoms, 6×6×6 k-mesh, 6×6×6 k-mesh for the field's response in a reduced basis, spin-polarised): 2.1 min on 16 vCPUs (AMD EPYC).", "Together these used 5.9 vCPU-hours."]}}